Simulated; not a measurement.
{"formula": "Sc5Co2Au", "space_group": "I4/mcm", "property": "plasma frequency and Fermi velocity", "method": {"name": "r²SCAN", "program": "The DFT code and BoltzTraP2 26.3.1", "known_error": "In our tests on 28 metals, its plasma frequencies missed the measured ones by 13% in the median and were mostly too high, most of all in the magnets Fe and FeSn, at 1.7 and 2.6 times the measured."}, "notes": ["BoltzTraP2 interpolated the bands from 3434 irreducible k-points. The sums over the Fermi surface are at 300 K, without spin–orbit coupling. The plasma frequency is Drude's, unscreened. All electrons are taken to have one mean free path λ, which isn't calculated. Correlations that make electrons heavier are left out.", "The remaining notes are on the crystal's structure and ground state.", "r²SCAN puts the magnetic metals Cr, Fe and Co too low in energy beside many of their compounds, so one that has been made can seem unstable, most of all where that element is among its competing phases."], "values": {"plasma_frequency_eV": 1.7, "rms_fermi_velocity_1e5_m_per_s": 1.89, "resistivity_times_mean_free_path_1e-16_ohm_m2": 34.7, "lowest_plasma_frequency_eV": 1.48, "highest_plasma_frequency_eV": 1.79, "resistivity_times_mean_free_path_along_best_axis_1e-16_ohm_m2": 31.8, "resistivity_times_mean_free_path_along_worst_axis_1e-16_ohm_m2": 42.4}, "structure": {"cell": {"a": 6.855, "c": 12.868}, "sites": [["Sc", "4c", 0, 0, 0], ["Sc", "16l", 0.1729, 0.6729, 0.1378], ["Co", "8h", 0.3798, 0.8798, 0], ["Au", "4a", 0, 0, 0.25]], "relaxed_in": "r²SCAN", "starting_structure": "a calculated one from the Alexandria database"}, "ground_state": {"method": "r²SCAN", "program": "dft", "energy_above_hull_meV_per_atom": 60, "magnetic_order": "none"}, "notes_on_the_results": {"notes": ["The plasma frequency is 1.79 eV in the ab plane and 1.48 along c, with a root mean square of 1.70. On their own k-mesh, these sums have 0.58 states per eV and atom at the Fermi level.", "The resistivity times λ is 31.8 × 10⁻¹⁶ Ω m² in the ab plane and 42.4 along c, with a harmonic mean of 34.7."]}, "run_times": {"this_property": ["r²SCAN single point with band energies, 15 runs (16 atoms, 147 k-points): from 12 s (bands at 30 k-points) to 66 s (bands at 859 k-points) on 16 vCPUs (AMD EPYC), summing to 11 min.", "BoltzTraP2, band interpolation and Boltzmann transport, 5 runs (16 atoms, 11 bands): from 5 s (30 irreducible k-points) to 15 s (1,221 irreducible k-points) on 4 vCPUs (AMD EPYC), summing to 35 s.", "BoltzTraP2, band interpolation and Boltzmann transport (16 atoms, 11 bands, 3,434 irreducible k-points): 77 s on 32 vCPUs (AMD EPYC).", "Together these used 3.7 vCPU-hours."]}}